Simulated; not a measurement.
{"fragment": "BHCl", "formula": "BHCl", "face": "Mo(321)", "about": "Part of a network of reactions for the thermal atomic layer deposition of Mo on itself. The slab was cut from the crystal at rev-vdW-DF2's lattice (a = 3.149 Å), and is 8.2 Å thick, with its lowest 45% of atoms held. It has narrow (110) terraces, between close-packed steps. In rev-vdW-DF2's tests of this slab with Cl, CO and an adatom, a finer k-mesh than the energies' moved an energy of adsorption by up to 0.02 eV (0.9%), a wider cell (where the site was the same) by 0.010 eV (0.5%), and more held layers by 0.007 eV (0.4%), where the percentages are of those energies' mean size.", "method": "Plane-wave PAW DFT. rev-vdW-DF2 made the structures and vibrations, from starts that learned potentials proposed, and r²SCAN+rVV10, optB88-vdW and RPBE are single points on those structures. optB88-vdW is close kin to rev-vdW-DF2, so their agreement shows little, and RPBE has no dispersion, so it binds large fragments too weakly. A star marks what is adsorbed. Each fragment is alone in its cell on a clean face, where a film that grows is crowded and rough. Energies are electronic, with no zero-point energy unless they say so. The slab is Mo66, with its lowest 30 atoms held, in a cell of 1.11 nm² by 22.5 Å, with a dipole correction. Its k-mesh is 2×2 shifted for structures and 3×3 for energies, which are extrapolated from a Gaussian smearing of 0.2 eV. Each energy had a search for lower electronic states. rev-vdW-DF2's also tested for a magnet, and the other methods have spin only where it found one. Free molecules and solids were relaxed in rev-vdW-DF2 too, in cells and meshes of their own, and each method has one cutoff for them and the slab. Atoms count as bonded within 1.22 times the sum of their covalent radii plus 0.1 Å, and hollows of different stacking aren't told apart. Wavenumbers are with the slab held still, so by the reduced mass the stretch of a bond to one of its atoms is too low, by up to about half where that atom is much the lighter.", "search": "The learned potential PET-MAD relaxed 40 starts, which were made by docking it at random sites. It then tried 16 changes to the lowest. Another learned potential relaxed 96 more starts. DFT relaxed 2 of the proposed structures.", "known_errors": ["Against 9 binding energies of H, O and small molecules on Ru, Rh and Ir, derived from measurements, the mean absolute error was 0.33 eV (29% of the mean size) in rev-vdW-DF2, 0.49 (43%) in r²SCAN+rVV10, 0.33 (29%) in optB88-vdW and 0.29 (25%) in RPBE. In rev-vdW-DF2, all of them were too strong. RPBE's error is mostly that of NH₃ and two alkanes, which it binds too weakly or not at all. In rev-vdW-DF2, 7 differences between them of over 0.2 eV (0.61 on average) were 25% off, and 100% had the right sign. So rev-vdW-DF2 missed our pass mark (0.2 eV and 25%, with differences under 50% off and 85% right in sign). Trends between faces are barely tested. No measured case had a halogen, a precursor or a large ligand, or was on Mo or a compound.", "A random 75 early fragments were searched again, about three times as hard and from another seed. In rev-vdW-DF2 that found a state over 0.1 eV lower (3% of a mean formation energy) in 6 of them, by at most 0.8 eV. The larger ones among them had had about 50 to 65 starts on PET-MAD, where later ones have 112."], "first_starts_that_became_something_else_on_PET-MAD": {"BH* + Cl*": 17}, "formation_energy_eV": {"reaction": "BH3(g) + HCl(g) → BHCl* + 1.5 H2(g)", "rev-vdW-DF2": -3.15, "r²SCAN+rVV10": -3.35, "optB88-vdW": -3.0, "RPBE": -2.34, "range": "1.01 eV, 34% of their mean size (0.35 eV without RPBE)", "signs": "agree"}, "in_rev-vdW-DF2": {"bonded": "B to 3 Mo; H to 1 Mo; Cl to 2 Mo", "bonds_to_the_slab_Å": {"B1–Mo(s)": [2.23, 2.31, 2.31], "H2–Mo(s)": [1.91], "Cl3–Mo(s)": [2.57, 2.67]}, "own_bonds_Å": {"B1–H2": 1.31, "B1–Cl3": 2.08}, "bader_charge_e": -0.94, "bader_charges_e": {"B1": 0.18, "H2": -0.51, "Cl3": -0.6}, "work_function_eV": {"clean": 4.45, "with_it": 4.46}, "d_band_centre_of_the_bonded_atoms_when_clean_eV": -0.19, "largest_move_of_a_slab_atom_Å": 0.14, "wavenumbers_cm-1": "42 124 195 270 315 448 497 1328 1743", "structure_Å": "B1 0.00 0.00 0.41; H2 -0.28 1.13 1.02; Cl3 -0.92 -1.20 1.84; Mo(s) -0.96 -0.35 -1.57; Mo(s) 0.01 2.07 -0.61; Mo(s) 2.02 0.17 -0.70; Mo(s) -0.87 -3.03 0.03; Mo(s) -2.89 -1.11 0.05"}, "doubts": ["Some of these results are doubtful; see the notes after them."], "notes_on_the_results": {"doubts": ["In DFT 1 of its 2 starts didn't stay whole, and the lowest of those became BH* + Cl*, so this minimum may be a high and short-lived one, whose energy is no guide to how strongly the face binds it."]}, "run_times": ["a search for a fragment's poses with the learned potential PET-MAD (69 atoms): 160 s on 16 vCPUs (Intel Xeon).", "relaxations with a learned potential, and not DFT (69 atoms): 11 s on one shared H100.", "rev-vdW-DF2 relaxation of a slab, 3 runs (66 to 69 atoms): 29 to 187 s each on 16 vCPUs (AMD EPYC).", "rev-vdW-DF2 single point on a slab, with a search for lower electronic states, 3 runs (66 to 69 atoms): 15 to 263 s each on 16 vCPUs (AMD EPYC).", "r²SCAN+rVV10 single point on a slab, with a search for lower electronic states, 2 runs (66 to 69 atoms): 109 to 210 s each on 16 vCPUs (AMD EPYC).", "optB88-vdW single point on a slab, with a search for lower electronic states, 2 runs (66 to 69 atoms): 31 to 81 s each on 16 vCPUs (AMD EPYC).", "RPBE single point on a slab, with a search for lower electronic states, 2 runs (66 to 69 atoms): 29 to 47 s each on 16 vCPUs (AMD EPYC).", "rev-vdW-DF2 force constants of an adsorbate by finite differences in the DFT code (69 atoms): 252 s on 16 vCPUs (Intel Xeon)."]}